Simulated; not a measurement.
{"formula": "B6N6H10", "space_group": "C2/c", "property": "orbital make-up of the electronic states", "method": {"name": "r²SCAN+rVV10, with Löwdin's projections of the states", "program": "our DFT code", "known_error": "In our tests on 61 crystals, our DFT code and VASP agreed within 0.05 eV on a centre and 1 point on a share nine times in ten, but another choice of orbitals often changes a share by 10 to 60% of itself, and typically moves a centre by 0.1 eV, or by 0.3 for an early metal's d and 0.7 for a metal's p."}, "notes": ["Our DFT code projects the states on free atoms' orbitals, made orthogonal by Löwdin's method, and our own script averages over energy, so counts and shares are approximate.", "A shell's centre is the mean energy of the middle 80% of its filled states, over all its element's atoms, and its marks are the means around their 10% and 90% points. Its count includes its share of the bonds, so a formally empty shell has one too.", "What a shell has below the lowest energy that is counted, as in the 2s bands of N, O and F, is left out, so its count can be short.", "Energies are from the valence-band top, and states are counted down to −12 eV. A shell may have gaps between its marks, so its centre is a mean and needn't be a level. Weight in a distant band can pull a mark far out, and the centre too.", "The shares of the highest filled and the lowest empty state are means over any states that are degenerate with them. Those within 0.3 eV can differ, since a flatter band nearby can outweigh that state.", "The rest of the states lies in shells that aren't named, such as most elements' outer s, or in no orbital, as between the atoms.", "The remaining notes are on the crystal's structure and ground state.", "In a crystal of molecules, the gap in r²SCAN+rVV10 was typically 35 to 45% narrower than by G₀W₀ in our tests."], "structure": {"cell": {"a": 9.141, "b": 20.083, "c": 5.275, "beta": 124.02}, "sites": [["B", "4e", 0, 0.0743, 0.25], ["B", "4e", 0, 0.2928, 0.25], ["B", "8f", 0.0855, 0.1825, 0.1339], ["B", "8f", 0.0886, 0.4016, 0.1379], ["N", "4e", 0, 0.2197, 0.25], ["N", "4e", 0, 0.4364, 0.25], ["N", "8f", 0.0794, 0.1118, 0.1284], ["N", "8f", 0.0829, 0.3309, 0.1335], ["H", "4e", 0, 0.0148, 0.25], ["H", "4e", 0, 0.4866, 0.25], ["H", "8f", 0.1394, 0.0874, 0.0432], ["H", "8f", 0.1441, 0.3067, 0.0505], ["H", "8f", 0.1621, 0.2102, 0.0395], ["H", "8f", 0.1654, 0.4313, 0.0484]], "relaxed_in": "r²SCAN+rVV10", "starting_structure": "a calculated one from the Materials Cloud three-dimensional crystals database, as copied in the data set Massive Atomic Diversity"}, "values": {"filled_shells": {"B 2p": {"electrons_per_atom": 1.6, "centre_eV": -3.29, "lower_mark_eV": -6.4, "upper_mark_eV": -1.2}, "N 2p": {"electrons_per_atom": 4.2, "centre_eV": -4.08, "lower_mark_eV": -7.9, "upper_mark_eV": -0.7}, "H 1s": {"electrons_per_atom": 0.7, "centre_eV": -4.08, "lower_mark_eV": -7.8, "upper_mark_eV": -1.7}}, "shares_within_0.3_eV_of_the_valence_band_top_percent": {"N 2p": 90, "B 2p": 8, "the rest": 1}, "shares_within_0.3_eV_of_the_conduction_band_bottom_percent": {"B 2p": 77, "N 2p": 15, "H 1s": 1, "the rest": 7}, "shares_of_the_highest_filled_state_percent": {"N 2p": 92, "B 2p": 7, "the rest": 1}, "shares_of_the_lowest_empty_state_percent": {"B 2p": 79, "N 2p": 14, "the rest": 7}}, "ground_state": {"method": "r²SCAN+rVV10", "program": "our DFT code", "energy_above_hull_meV_per_atom": 123, "magnetic_order": "none"}, "run_times": {"this_property": ["Our DFT code, r²SCAN+rVV10 single point with density of states (44 atoms, 5×5×5 k-mesh, 11×11×11 k-mesh for the density of states): 3.2 min on 16 vCPUs (Intel Xeon)."]}}